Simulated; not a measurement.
{"formula": "YSc5Ag4", "space_group": "P4/mmm", "property": "Bader charges", "method": {"name": "r²SCAN, with Bader's analysis of the density", "program": "our DFT code", "known_error": "In our tests on over 100 crystals, our DFT code's and VASP's mean charges of an element differed by 0.01 e in the median, and by about 0.3 e at most, in perchlorates, where our DFT code's match a calculation with all the electrons."}, "notes": ["Sites are numbered by element in the order of the structure's list, and are given only where an element's atoms differ by 0.05 e or more.", "A Bader charge is not an oxidation state: in a salt it's usually smaller, and in an alloy it also counts how the atoms share the space.", "Our own script averages the atoms' charges, and gives any maximum of the density on a bond between two like atoms of a non-metal or metalloid to those atoms.", "Electrons between the atoms, as in an electride, count as an atom's unless the density has a maximum there.", "The remaining notes are on the crystal's structure and ground state.", "r²SCAN can give a metal moments that are too large, or that the real one lacks, and can choose the wrong order."], "caution": "Some of these results are doubtful; see the notes after them.", "values": {"mean_charges_e": {"Y": null, "Sc": 1.24, "Ag": -1.6}, "charges_of_unlike_sites_e": {"Sc1": 1.55, "Sc2": 0.78, "Sc3": 1.55, "Ag1": -1.64, "Ag2": -1.55}, "mean_basin_volumes_Å3": {"Y": 25.2, "Sc": 14.9, "Ag": 28.6}, "electrons_outside_the_atoms_per_formula_unit": null}, "structure": {"cell": {"a": 3.417, "c": 18.563}, "sites": [["Y", "1a", 0, 0, 0], ["Sc", "1d", 0.5, 0.5, 0.5], ["Sc", "2h", 0.5, 0.5, 0.1296], ["Sc", "2h", 0.5, 0.5, 0.3149], ["Ag", "2g", 0, 0, 0.2221], ["Ag", "2g", 0, 0, 0.4083]], "relaxed_in": "r²SCAN", "starting_structure": "a calculated one from the Alexandria database"}, "ground_state": {"method": "r²SCAN", "program": "our DFT code", "energy_above_hull_meV_per_atom": 45, "magnetic_order": "antiferromagnetic"}, "notes_on_the_results": {"notes": ["The density has maxima away from the nuclei, whose 0.35 electrons per formula unit belong to no atom.", "Some are so faint that a small change of the density could remove them. Y has +0.52 e with them and about +0.35 without, so its charge is not settled.", "The remaining notes are on the crystal's structure and ground state.", "Against the structure on which the magnetic orders were first compared, the lowest one's relaxation strains the crystal by up to 1.2% and shifts atoms by up to 0.10 Å."]}, "run_times": {"this_property": ["Our DFT code, r²SCAN single point with Bader charges (10 atoms, 400 k-points, spin-polarised): 63 s on 16 vCPUs (AMD EPYC)."]}}